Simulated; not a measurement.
{"material": "amorphous Ge₄₀Te₃₂Se₂₈", "family": "infrared chalcogenide glasses", "design": {"base": "Se", "second": "Te", "second_percent": 32, "third": "Ge", "third_percent": 40, "fourth": null, "fourth_percent": 0}, "nominal_atomic_percent": {"Ge": 40.0, "Se": 28.0, "Te": 32.0}, "method": "One cell of this glass, which learned potentials quenched from the melt and DFT then relaxed. One cell's values scatter about the glass's. The melts were cooled under a load, which was chosen to bring six trial glasses near their measured densities. So fast a quench leaves more disorder than a real glass has, and the composition may really crystallise or unmix. VASP then calculated the cells in r²SCAN+rVV10 at one k-point, without spin. A cell counts as relaxed if no force is over 0.15 eV/Å. A learned potential proposes how the ions follow a strain or a field, and directions in which it slides are pinned. That can leave one cell's modulus a fifth too high. The moduli are Voigt's averages, an upper bound. Neighbours are counted within 0.4 Å of the sum of their covalent radii but not across four-membered rings, and their means are over the atoms. The mean bond length averages each kind of bond's median. The formation energy is from the elements' crystals and molecules, whose runs had their own cutoff and k-meshes, with no correction. The electrons' responses are plain r²SCAN's. The spectrum is of independent electrons on a finer mesh, with the empty bands raised by HSE06's shift. Tauc's line is fitted where α is 100,000 to 400,000 per cm. The index is at 1550 nm, from that spectrum alone. The index leaves out the defects' absorption, below the Tauc gap or under 0.25 eV in r²SCAN. A nearly gapless cell's index can be a fifth from the others'.", "check_against_measurements": {"summary": "Against measurements on chalcogenide films and glasses, this method's mean error, and its root-mean-square error in a change, were: density 3% low and 4% (32 cases, and 1 with no value); Young's modulus 14% low and 20% (32 cases); index 7% high and 11% (18 cases); dielectric constant κ 4% high and 24% (8 cases, and 2 with no value); Tauc gap 22% low and 29% (27 cases). Over amorphous materials of all sorts, they were 1% high and 2% for 50 bond lengths, and 1% high and 13% for 53 coordination numbers. Between like materials the Tauc gap did no better than predicting no change. There were too few cases to judge dielectric constant κ. No formation energy or thermal conductivity was compared.", "properties": {"density": {"bar": "met", "least_change_taken_as_resolved": "10%"}, "Young's modulus": {"bar": "missed, with an error in a change of 20%, against a bar of 13% and 44% for predicting no change", "least_change_taken_as_resolved": "22%"}, "refractive index": {"bar": "missed, with an error in a change of 11%, against a bar of 3.5% and 22% for predicting no change", "least_change_taken_as_resolved": "13%"}, "mean bond length": {"bar": "missed, with an error in a change of 2.7% among films, against a bar of 2% and 22% for predicting no change", "least_change_taken_as_resolved": "4%"}, "mean coordination number": {"bar": "missed, with an error in a change of 13% (15% among films), against a bar of 10% and 69% for predicting no change", "least_change_taken_as_resolved": "17%"}}, "failed": {"Tauc gap, between like materials": "an error in a change of 29%, against a bar of 9% and 24% for predicting no change"}}, "atoms_in_the_cell": {"Ge": 40, "Se": 28, "Te": 32}, "density_g_per_cm3": 4.977, "youngs_modulus_gpa": 23.683, "mean_coordination": 2.78, "mean_bond_length_angstrom": 2.559, "formation_energy_ev_per_atom": -0.047, "bulk_modulus_gpa": 16.624, "shear_modulus_gpa": 9.379, "failures": [], "structure_from_the_learned_potential": {"cubic_cell_side_angstrom": 14.451, "positions_angstrom": {"Ge": [[9.974, 4.383, 1.296], [13.827, 4.021, 11.072], [6.46, 4.353, 10.074], [1.293, 11.288, 2.368], [12.234, 14.093, 6.542], [13.073, 11.152, 4.653], [8.371, 3.339, 6.766], [1.358, 5.522, 10.747], [1.965, 12.058, 12.868], [13.369, 4.834, 3.446], [9.504, 14.35, 12.841], [6.746, 1.972, 11.377], [3.62, 5.686, 7.376], [8.541, 7.11, 9.897], [4.14, 13.009, 1.194], [2.991, 2.261, 10.264], [6.044, 7.737, 2.715], [4.954, 13.819, 9.461], [9.194, 4.032, 13.332], [2.852, 11.007, 9.281], [9.075, 14.278, 8.208], [5.071, 9.164, 14.258], [11.01, 5.798, 6.644], [14.382, 5.596, 7.191], [8.171, 14.107, 1.754], [13.653, 10.432, 11.004], [12.256, 2.191, 13.877], [2.746, 14.123, 7.157], [13.049, 6.67, 14.151], [0.463, 0.595, 4.182], [4.507, 4.164, 2.631], [2.298, 1.65, 1.879], [7.35, 7.233, 6.232], [2.641, 5.322, 4.05], [3.671, 6.274, 13.55], [10.974, 8.776, 11.661], [5.036, 10.915, 7.024], [9.466, 12.32, 5.051], [8.108, 4.724, 3.131], [11.675, 12.974, 12.051]], "Se": [[13.38, 12.615, 10.237], [6.21, 5.411, 1.501], [13.222, 11.946, 6.895], [3.591, 7.1, 5.278], [2.371, 13.309, 9.569], [4.897, 8.069, 12.188], [1.362, 6.84, 12.708], [13.805, 1.362, 6.148], [7.742, 1.055, 6.637], [11.728, 6.052, 1.806], [3.563, 11.602, 3.026], [0.026, 2.129, 2.356], [10.823, 14.252, 4.652], [10.175, 3.964, 5.298], [7.12, 9.069, 0.924], [0.949, 5.948, 2.501], [11.075, 6.594, 12.609], [12.553, 8.708, 9.83], [5.743, 0.26, 1.353], [11.022, 2.238, 1.472], [3.475, 3.28, 0.685], [3.565, 4.542, 10.624], [4.06, 1.668, 8.175], [11.286, 0.627, 8.503], [9.092, 12.024, 7.422], [0.901, 10.622, 0.138], [2.127, 14.12, 0.538], [5.127, 13.297, 6.757]], "Te": [[13.017, 6.964, 5.366], [9.682, 7.932, 7.376], [10.869, 2.77, 11.719], [6.615, 9.706, 5.356], [7.252, 12.654, 3.825], [1.457, 7.184, 8.636], [0.472, 1.737, 10.303], [10.738, 10.299, 4.011], [2.494, 10.296, 6.826], [13.714, 13.01, 2.889], [9.028, 4.07, 9.127], [14.136, 4.072, 13.785], [7.386, 5.646, 12.302], [5.437, 10.737, 9.632], [8.641, 9.613, 11.047], [0.351, 9.359, 3.867], [1.77, 9.703, 11.268], [8.701, 7.256, 3.675], [4.673, 11.68, 13.415], [5.982, 6.965, 8.884], [8.647, 12.292, 14.297], [7.641, 1.974, 13.911], [12.219, 10.483, 13.274], [3.116, 0.981, 4.277], [12.359, 4.681, 8.595], [1.564, 3.877, 6.005], [5.9, 2.251, 3.878], [6.216, 4.512, 5.753], [13.248, 14.249, 13.801], [7.899, 13.966, 10.585], [4.38, 0.93, 12.045], [3.29, 8.016, 1.256]]}}, "structure_relaxed_by_dft": {"cubic_cell_side_angstrom": 14.532, "positions_angstrom": {"Ge": [[9.984, 4.472, 1.351], [13.658, 4.224, 11.216], [6.541, 4.235, 10.075], [1.154, 11.439, 2.284], [12.312, 14.16, 6.525], [13.088, 11.199, 4.628], [8.352, 3.484, 6.82], [1.188, 5.655, 10.673], [1.949, 12.162, 12.793], [13.323, 4.71, 3.266], [9.603, 14.389, 12.938], [6.797, 1.964, 11.556], [3.669, 5.699, 7.291], [8.636, 7.039, 10.368], [4.179, 12.873, 1.075], [2.98, 2.438, 10.364], [6.031, 7.902, 2.755], [4.966, 14.1, 9.458], [9.266, 4.028, 13.472], [2.769, 11.282, 9.249], [9.08, 14.476, 8.214], [4.927, 9.094, 14.341], [11.141, 5.653, 6.747], [0.113, 5.461, 7.016], [8.173, 13.988, 1.747], [13.725, 10.441, 11.108], [12.39, 2.273, 14.081], [2.828, 14.408, 7.135], [13.206, 6.684, 14.258], [0.808, 0.273, 4.316], [4.56, 4.214, 2.562], [2.585, 1.533, 1.936], [7.28, 7.335, 6.92], [2.688, 5.323, 3.919], [3.166, 6.298, 13.741], [11.021, 8.82, 11.883], [5.16, 11.081, 7.069], [9.449, 12.367, 5.105], [8.052, 4.882, 3.091], [11.858, 13.056, 12.24]], "Se": [[13.687, 12.695, 10.523], [6.162, 5.606, 1.467], [13.23, 11.974, 6.893], [3.52, 7.131, 5.22], [2.373, 13.617, 9.546], [4.702, 7.791, 12.396], [1.011, 7.138, 12.576], [13.918, 1.27, 6.065], [7.698, 1.205, 6.654], [11.721, 6.147, 1.841], [3.478, 11.543, 2.93], [0.408, 2.057, 2.638], [10.817, 14.295, 4.675], [10.154, 4.0, 5.298], [7.028, 9.111, 0.839], [0.883, 5.951, 2.501], [11.285, 6.558, 12.611], [12.36, 8.973, 9.862], [5.8, 14.516, 1.151], [11.107, 2.34, 1.566], [3.599, 3.203, 0.635], [3.464, 4.729, 10.782], [4.131, 1.863, 8.266], [11.351, 0.593, 8.5], [9.0, 12.195, 7.475], [0.859, 10.768, 0.03], [2.193, 14.113, 0.57], [5.239, 13.496, 6.838]], "Te": [[13.09, 6.738, 5.279], [9.834, 7.781, 7.507], [10.985, 2.73, 11.919], [6.854, 9.638, 5.577], [7.242, 12.476, 3.804], [1.318, 7.25, 8.504], [0.41, 2.057, 10.18], [10.732, 10.319, 4.108], [2.572, 10.587, 6.769], [13.659, 13.112, 2.906], [9.162, 4.0, 9.185], [14.294, 4.079, 13.978], [7.294, 5.466, 12.419], [5.339, 10.926, 9.702], [8.597, 9.514, 11.499], [0.262, 9.441, 3.724], [1.78, 9.751, 11.157], [8.642, 7.43, 3.68], [4.641, 11.578, 13.359], [6.142, 7.144, 9.277], [8.783, 12.266, 14.286], [7.753, 1.909, 14.085], [12.427, 10.415, 13.467], [3.794, 0.885, 4.163], [12.729, 4.235, 8.307], [1.928, 3.77, 5.95], [6.145, 2.451, 3.689], [6.361, 5.011, 5.874], [13.479, 14.471, 13.858], [7.969, 14.079, 10.626], [4.35, 1.053, 12.17], [3.091, 8.095, 1.321]]}}, "run_times": ["melt and quench on a learned NEP in LAMMPS, and an anneal on PET-MAD-S 1.6, 6 runs (100 atoms): 1,014 to 1,244 s each on 4 vCPUs (AMD EPYC).", "r²SCAN+rVV10 relaxation in VASP, 6 runs (100 atoms): 496 to 3,109 s each on 16 vCPUs (AMD EPYC).", "r²SCAN response to a field in VASP, 4 runs (100 atoms): 1,498 to 3,150 s each on 16 vCPUs (AMD EPYC, Intel Xeon).", "r²SCAN+rVV10 force constants in VASP, 4 runs (100 atoms): 447 to 758 s each on 16 vCPUs (AMD EPYC, Intel Xeon).", "r²SCAN+rVV10 elastic constants in VASP, 6 runs (100 atoms): 700 to 1,336 s each on 16 vCPUs (AMD EPYC, Intel Xeon).", "HSE06 levels in VASP, 4 runs (100 atoms): 211 to 247 s each on 16 vCPUs (AMD EPYC).", "r²SCAN optical spectrum in VASP, 4 runs (100 atoms): 499 to 763 s each on 16 vCPUs (AMD EPYC, Intel Xeon)."]}